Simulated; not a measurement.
{"formula": "NiS2O6", "space_group": "R3", "property": "one free layer's structure and bands, and the energy to peel it off the crystal", "method": {"name": "r²SCAN+U+rVV10 (U = 2.4 eV on Ni), with HSE06 for the gap that is marked so", "program": "dft", "known_error": "Layers with moments or a Hubbard U are all but untested against measurement, and in our tests of r²SCAN+rVV10 on others its exfoliation energies lay within the wide scatter of measurements for three crystals and 35% under the one measurement for a fourth, the gaps of 11 monolayers were on average a fifth narrower than tunnelling spectra give on a substrate (which itself narrows them), and the ionisation energies of three dichalcogenides were within 0.15 eV of the usual values on a substrate, so that with the narrow gaps their affinities came out 0.4 to 0.6 eV too large, while wide-gap BN's ionisation energy was 1.5 eV too small. Those tests were all without HSE06."}, "notes": ["The gap is called direct or indirect in the zone of the layer's magnetic cell.", "X lies along the layer's a, and Y along its b.", "Here k is in the reciprocal vectors of the layer's cell.", "The layer's gap and levels depend on the Hubbard U, and on the program: in our tests on three such layers, two programs' gaps differed by 0.03 to 0.5 eV.", "The layer's values leave out spin–orbit coupling.", "The free layer keeps the order of spins that it has within the crystal, and no other was tried.", "The shortest contact between the crystal's layers is O–O.", "The layer was relaxed with about 14 Å of vacuum between its images, keeping its symmetry, and wasn't tested for distortions or unstable vibrations. Its cell is converged to about 0.3% by its stress, with any steps made between relaxations in fixed cells.", "The space group and the ground state are the bulk crystal's, as are the sizes of the errors in the later notes, though their warnings about the method hold for the layer too.", "The remaining notes are on the crystal's structure and ground state.", "In our tests on oxides of divalent Mn or Ni, the gap in r²SCAN with a U was mostly too narrow, by up to 1.8 eV.", "r²SCAN+U+rVV10 can choose the wrong magnetic order, or give one to a crystal that really has none."], "caution": "Some of these results are doubtful; see the notes after them.", "values": {"exfoliation_energy_meV_per_Å2": 15.6, "exfoliation_energy_meV_per_atom": 36, "layer_band_gap_eV": 3.88, "layer_gap_is_direct": null, "layer_least_direct_gap_eV": 3.91, "layer_least_direct_gap_at": "a point near k = (0.37, 0.04)", "layer_band_gap_hse06_eV": 5.11, "layer_ionisation_energy_eV": 8.62, "layer_electron_affinity_eV": 4.74, "layer_magnetic_order": "antiferromagnetic", "layer_thickness_between_outermost_nuclei_Å": 2.73, "layer_strain_when_freed_percent": 0.4, "layer_spacing_in_the_crystal_Å": 5.44, "shortest_contact_between_layers_Å": 3.08}, "structure": {"free_layer": {"layer_group_in_its_standard_setting": "p312", "cell": {"a": 4.909, "b": 8.504, "gamma": 90.0}, "columns": ["element", "x", "y", "height_Å", "moment_within_its_sphere_μB"], "atoms": [["Ni", 0.0, 0.0, 0.0, -1.75], ["Ni", 0.5, 0.5, 0.0, 1.75], ["S", 0.4999, 0.8332, -1.04, 0.0], ["S", 0.9999, 0.3332, -1.04, 0.0], ["S", 0.0001, 0.3332, 1.04, 0.0], ["S", 0.5001, 0.8332, 1.04, 0.0], ["O", 0.1111, 0.1783, -1.365, -0.02], ["O", 0.1766, 0.4664, -1.365, 0.02], ["O", 0.6111, 0.6783, -1.365, 0.02], ["O", 0.6766, 0.9664, -1.365, -0.02], ["O", 0.2116, 0.855, -1.363, -0.02], ["O", 0.7117, 0.355, -1.363, 0.02], ["O", 0.2884, 0.355, 1.363, 0.02], ["O", 0.7883, 0.855, 1.363, -0.02], ["O", 0.3234, 0.9664, 1.365, -0.02], ["O", 0.3889, 0.6783, 1.365, 0.02], ["O", 0.8234, 0.4664, 1.365, 0.02], ["O", 0.8889, 0.1783, 1.365, -0.02]], "relaxed_in": "r²SCAN+U+rVV10 (U = 2.4 eV on Ni)"}, "bulk_crystal": {"cell": {"a": 4.888, "c": 16.311}, "sites": [["Ni", "3a", 0, 0, 0], ["S", "3a", 0, 0, 0.27], ["S", "3a", 0, 0, 0.3977], ["O", "9b", 0.0621, 0.705, 0.9171], ["O", "9b", 0.0633, 0.3564, 0.0839]], "relaxed_in": "r²SCAN+U+rVV10 (U = 2.4 eV on Ni)", "starting_structure": "a calculated one from the Alexandria database"}}, "ground_state": {"method": "r²SCAN+U+rVV10", "program": "dft", "energy_above_hull_meV_per_atom": 133, "magnetic_order": "antiferromagnetic"}, "notes_on_the_results": {"notes": ["The layer's gap comes out indirect, with its valence top at a point 0.7 of the way from Γ to X and its conduction bottom at S, but by under 0.1 eV, too little for the method to settle.", "In HSE06, by the DFT code, at the same positions and without spin–orbit coupling, the layer's gap is 5.11 eV. The crystal's gap in HSE06 is 4.87 eV.", "The cell given is the layer's magnetic one, with 2 times the area of its chemical cell."]}, "run_times": {"this_property": ["r²SCAN+U+rVV10 single point, 5 runs (18 atoms, spin-polarised): from 10 s to 14 s (both of those: 15 k-points, cell with vacuum) on 16 vCPUs (AMD EPYC), summing to 62 s.", "r²SCAN+U+rVV10 relaxation in a fixed cell, 4 runs (18 atoms, 15 k-points, spin-polarised, cell with vacuum): from 15 s (6 steps) to 21 s (7 steps) on 16 vCPUs (AMD EPYC), summing to 73 s.", "r²SCAN+U+rVV10 single point with band energies, 3 runs (18 atoms, 15 k-points, spin-polarised, cell with vacuum): from 26 s (bands at 20 k-points) to 42 s (bands at 48 k-points) on 16 vCPUs (AMD EPYC), summing to 99 s.", "HSE06 single point with band energies, 2 runs (18 atoms, spin-polarised): 48 s (24 k-points, bands at 5 k-points) and 81 s (8 k-points, bands at 3 k-points, cell with vacuum) on 16 vCPUs (AMD EPYC).", "Together these used 97 vCPU-minutes."]}}